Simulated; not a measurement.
{"formula": "Sr2AgRuO6", "space_group": "R3", "property": "electric field gradients and quadrupole couplings", "method": {"name": "r²SCAN", "program": "dft", "known_error": "In our tests on 74 crystals, none a known magnet or with a U, 83 quadrupole couplings lay typically 10% from the measured ones, but small ones can be far off, and in four salts with nearly degenerate d orbitals Fe's Mössbauer splittings were mostly 1.6 to 3 times too large."}, "notes": ["The gradients are for atoms at rest. Vzz is the tensor's principal value of largest size. A coupling is the size of eQVzz/h, for the isotope's tabulated quadrupole moment Q (Stone, IAEA, INDC(NDS)-0833, 2021). A site's number counts its element's sites in the structure's order.", "The gradients are those of the magnetic state, whose order, uneven filling of the orbitals or slight distortion can give a site a gradient or an asymmetry that the structure's symmetry forbids. Where it makes a site's atoms differ, the largest is given. An NQR line leaves out the hyperfine field of that order, which would split it.", "The remaining notes are on the crystal's structure and ground state.", "r²SCAN can choose the wrong magnetic order, or give one to a crystal that really has none."], "caution": "The crystal's structure or ground state is in some doubt; see the notes after the results.", "structure": {"cell": {"a": 5.796, "c": 13.63}, "sites": [["Ag", "3a", 0, 0, 0], ["Sr", "3a", 0, 0, 0.2524], ["Sr", "3a", 0, 0, 0.7505], ["Ru", "3a", 0, 0, 0.5062], ["O", "9b", 0.0428, 0.6025, 0.2634], ["O", "9b", 0.1087, 0.353, 0.1032]], "relaxed_in": "r²SCAN", "starting_structure": "a calculated one from the Alexandria database"}, "values": {"sites": {"Ag": {"Vzz_1e21_V_per_m2": 2.17, "asymmetry": 0.0}, "Sr1": {"Vzz_1e21_V_per_m2": 6.25, "asymmetry": 0.0, "isotope": "87Sr", "quadrupole_coupling_size_MHz": 46.1, "highest_NQR_line_MHz": 7.69}, "Sr2": {"Vzz_1e21_V_per_m2": 2.2, "asymmetry": 0.0, "isotope": "87Sr", "quadrupole_coupling_size_MHz": 16.3, "highest_NQR_line_MHz": 2.71}, "Ru": {"Vzz_1e21_V_per_m2": -1.18, "asymmetry": 0.0, "isotope": "101Ru", "quadrupole_coupling_size_MHz": 13.2, "highest_NQR_line_MHz": 3.95}, "O1": {"Vzz_1e21_V_per_m2": 11.2, "asymmetry": 0.46, "Vzz_axis": "towards a neighbouring Ag", "isotope": "17O", "quadrupole_coupling_size_MHz": 6.95, "highest_NQR_line_MHz": 2.01}, "O2": {"Vzz_1e21_V_per_m2": 7.62, "asymmetry": 0.32, "Vzz_axis": "at 13° to its shortest bond (to Ru)", "isotope": "17O", "quadrupole_coupling_size_MHz": 4.72, "highest_NQR_line_MHz": 1.39}}}, "ground_state": {"method": "r²SCAN", "program": "dft", "energy_above_hull_meV_per_atom": 71, "magnetic_order": "ferrimagnetic"}, "notes_on_the_results": {"notes": ["By Löwdin's projections, O1's p orbital along the axis of Vzz holds 1.47 electrons, and the two across it 1.72 each on average; O2's p orbital along the axis of Vzz holds 1.51 electrons, and the two across it 1.68 each on average. These counts move charge from anions to cations, so they compare only between sites with like neighbours, and to about 0.03 electron. In our tests such counts followed large changes of a gradient, but not always those of about 10%.", "The remaining notes are on the crystal's structure and ground state.", "Without a U, the gap in r²SCAN of a compound with moments on an open d shell can be several times too narrow.", "The ground state leaves out spin–orbit coupling, which is strong on Ru, and can change or remove the moments, and with them the order and any gap."]}, "run_times": {"this_property": ["r²SCAN single point with electric field gradients (10 atoms, 7×7×7 k-mesh, spin-polarised): 19 s on 16 vCPUs (AMD EPYC).", "r²SCAN single point (10 atoms, 7×7×7 k-mesh, spin-polarised): 25 s on 16 vCPUs (AMD EPYC).", "Together these used 12 vCPU-minutes."]}}